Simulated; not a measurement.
{"formula": "Mg2Al2S5", "space_group": "P-3m1", "property": "point defect", "of": {"defect": "Sc on Mg's site"}, "method": {"name": "r²SCAN+rVV10 supercell at one k-point, searched from several starting structures in PBEsol, corrected for its size, and set against HSE06's band edges", "program": "VASP 6.6.1, with our DFT code for the band edges and the permittivity, and pydefect 0.10.1 for the correction"}, "notes": ["Charges from +1 to −1 were calculated, in a supercell of 63 atoms whose images lie 9.7 Å apart. There, at one mean-value k-point, away from Γ, VASP relaxed eleven defect structures with PBEsol, and then, with r²SCAN+rVV10, the best at each charge that the defect held. A relaxation stops, often at its first step in the second functional, once it is predicted to gain under 4 meV more in the first or 8 meV in the second, and that gain is counted. One that runs out of steps may have up to 50 meV left. The size correction (after Kumagai and Oba) uses a static permittivity of 6.6 to 9.6 by axis.", "The remaining notes are on the crystal's structure and ground state.", "The gap in r²SCAN+rVV10 is typically 20 to 30% too narrow, by our tests."], "caution": "Some of these results are doubtful; see the notes after them.", "structure": {"cell": {"a": 3.683, "c": 15.205}, "sites": [["Mg", "2d", "1/3", "2/3", 0.0992], ["Al", "2d", "1/3", "2/3", 0.6692], ["S", "1a", 0, 0, 0], ["S", "2d", "1/3", "2/3", 0.3934], ["S", "2d", "1/3", "2/3", 0.811]], "relaxed_in": "r²SCAN+rVV10", "starting_structure": "a calculated one, made by putting other elements into a structure from the Materials Project or the Crystallography Open Database and relaxing it with the learned potential PET-OMat"}, "values": {"host_band_gap_eV": 2.94, "stable_charges": null, "transition_levels": [{"charges": "+1/0", "above_valence_band_eV": null, "below_conduction_band_eV": null}], "formation_energy_with_fermi_level_at_valence_band_top_eV": {"+1": -2.19, "0": null}, "formation_energy_with_fermi_level_in_mid_gap_eV": -0.72, "growth_for_these_energies": {"favours_the_defect": "most", "chemical_potentials_from_elements_at_0_K_eV": {"Sc": -2.35, "Mg": -1.23}, "in_equilibrium_with": ["the phases into which the crystal would decompose, in its place", "elemental Al", "solid MgS from the Materials Project", "solid MgAl₂S₄ from the Materials Project", "solid Sc₃S₄ (structure by analogy)"]}}, "ground_state": {"method": "r²SCAN+rVV10", "program": "our DFT code", "energy_above_hull_meV_per_atom": 29, "magnetic_order": "none"}, "notes_on_the_results": {"notes": ["Aligned by the mean electrostatic potential, HSE06's valence-band top lies 0.41 eV below r²SCAN+rVV10's, and its conduction-band bottom 0.09 eV above r²SCAN+rVV10's, whose gap is 2.44 eV with the supercell's settings. Unless it is said below, a deep level stays put while those edges move, so its depth changes by that edge's shift.", "The level (+1/0) isn't settled: at a charge of 0, the search for a trapped electron found only one that has at most a quarter of its orbital on any one atom, and whose depth this method can't give. Whatever that state's energy, the charges +1 and −1 cross 2.60 eV above the valence-band top and 0.34 eV below the conduction-band bottom, so the donor level is at least that deep.", "At a charge of +1, it has 6 S at 2.56 Å, where Mg had 6 S at 2.53 to 2.61 Å. At a charge of −1, it has 6 S at 2.51 to 2.63 Å, where Mg had 6 S at 2.53 to 2.61 Å.", "These energies put the crystal 29 meV per atom above its competing phases of other formulas, which is within the functional's error, so it is taken as level with them, which narrows the chemical potentials' range or fixes them.", "Where Sc has a partly filled d or f shell, its levels are less sure, since r²SCAN misplaces such a shell. At a charge of −1 the extra electrons spread widely from each of the search's usual starting structures that settled in PBEsol, whose conduction band lies too low. So four distorted starting structures were relaxed again at a k-point where that band lies 0.18 eV higher. The lowest structure that kept those electrons localised was relaxed in r²SCAN+rVV10 at the usual k-point, and kept them there too.", "These further numbers aren't settled. A state at a charge of 0 isn't counted, since a carrier might trap itself more deeply. If it is counted, then by r²SCAN+rVV10's own states, at +1, 0 and −1, the metastable (+1/0) lies 0.12 eV below the conduction-band bottom. At a charge of 0 the search for a trapped electron found one that is bound by 0.45 eV, but only 15% of it lies on its leading atom. The distortion that traps the electron costs 1.28 eV, so that its light would peak at 1.21 eV.", "Whether a charge more negative than 0 is stable isn't known, since that turns on an energy that this method can't give.", "These numbers aren't settled, and are only for information. The charges that came out stable are +1 and −1. With the Fermi level at the valence-band top, the formation energy came out at 0.66 eV or less at a charge of 0 and 3.00 eV at −1. A bound isn't a run's energy, but that of the next charge with a weakly bound carrier added. Counted from the valence-band top, the runs put the level (+1/−1) at 2.60 eV.", "With the Fermi level less than 2.19 eV above the valence-band top its energy is below zero, so it would form until it had pushed the Fermi level back.", "Only the nearest neighbours are listed, so longer bonds may be left out. HSE06 often makes so wide a gap too narrow, by a few tenths of an eV or, in the widest, by over 2 eV, so levels may lie further from one edge or both than is given, and one just inside the true gap may be missed. The edges' error also passes into the formation energies of charged states, and of those with a shallow or localised carrier."], "on_the_method": {"known_error": "Twenty donors' levels were 0.15 eV from measured ones on average, but the seven deeper than 0.1 eV were 0.4 off and the worst 1.4; formation energies were 0.5 eV off for Schottky and Frenkel pairs, nearly all in halides, and a like calculation of neutral oxygen vacancies was 0.8 eV off."}}, "run_times": {"this_property": ["Our DFT code, r²SCAN single point, 2 runs (9 atoms): 6 s (300 k-points) and 8 s (72 k-points) on 4 vCPUs (AMD EPYC).", "Our DFT code, r²SCAN single point with band energies, 2 runs (9 atoms, 72 k-points): 7 s (bands at 26 k-points) and 11 s (bands at 74 k-points) on 4 vCPUs (AMD EPYC).", "Our DFT code, HSE06 single point with band energies (9 atoms, 72 k-points, bands at 1 k-point): 22 s on 16 vCPUs (AMD EPYC).", "Our DFT code, r²SCAN single point with band energies (9 atoms, 144 k-points, bands at 4 k-points): 6 s on 4 vCPUs (Intel Xeon 6975P-C).", "Our DFT code, r²SCAN DFPT Γ-point phonons, permittivity and Born charges with their ground state (9 atoms, 144 k-points, further k-points of its own for the field's response): 74 s on 4 vCPUs (Intel Xeon 6975P-C).", "pydefect, finite-size charge corrections, 15 runs: 2 to 3 s each on 4 vCPUs (Intel Xeon), summing to 31 s.", "Its runs, timed or not, include those on the perfect crystal, and any on an element, but not those behind its hull of competing phases."]}}